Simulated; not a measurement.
{"material": "amorphous SiZrO₄ on monolayer WSe₂", "family": "amorphous insulators on monolayer channels", "design": {"channel": "WSe2", "host": "Si", "guest": "Zr", "share": 0.5, "nitrogen": 0}, "what": "one cell of amorphous SiZrO₄", "formula": "Zr18O72Si18", "method": "Quenched from the melt with the learned potential PET-MAD, which also gave the vibrations, and relaxed with its cell in r²SCAN (our DFT code). The gap with vibrations is from one snapshot, so its difference from the gap at rest is noisy. A gap is at Γ. It passes over one filled level for every 20 anions, and up to as many empty ones that are spread over fewer than ten atoms. The optical permittivity is from r²SCAN in VASP.", "check_against_measurements": {"summary": "This method failed its check, against 20 barriers for holes by photoemission on MoS₂ and WS₂ of one or more layers. A change of insulator was 1.31 eV off (root mean square), where 0.5 was allowed and predicting no change gives 1.28. The values were 1.0 eV off, and the worst, one each of TiO₂ and ZnO, 2.5 eV. Three changes of channel on silica were 0.95 eV off, against 0.57. Six conduction edges by internal photoemission were from 0.4 eV too low to 1.4 eV too high. These figures are from before hydrogen was tethered to the anions in the melt. The channel's gap, which the barrier for electrons subtracts, is unchecked, as are the density, the permittivity and the bonds.", "properties": {}}, "caveats": ["By our own rule, a cell is partly crystallised if its cations' strongest Bragg peak is over half a perfect crystal's. Glassy ones have 0.15 to 0.4 of it, and some lie between.", "The hybrid's gaps of these glasses can miss those of real films by about 2 eV either way. Silica's is 9.9 eV against a measured 8.9 (Afanas'ev and Stesmans, 2000)."], "quench_ps": 14.1, "partly_crystallised": false, "density_g_cm3": 3.477, "optical_permittivity_zz": 3.059, "gap_ev": {"r2scan": 4.952, "hse06": 6.082, "dielectric_dependent_pbe0": 7.624, "dielectric_dependent_pbe0_with_vibrations": 7.073}, "cations": {"Si": {"anions_around": 4.0, "median_bond_angstrom": 1.623}, "Zr": {"anions_around": 5.833, "median_bond_angstrom": 2.09}}, "largest_force_left_ev_angstrom": 0.04, "structure_from_learned_potential": {"lattice_angstrom": [[11.63, 0.0, 0.0], [0.0, 11.63, 0.0], [0.0, 0.0, 11.63]], "sites_fractional": [["Zr", 0.98, 0.8051, 0.4977], ["Si", 0.0406, 0.9393, 0.2418], ["Zr", 0.0195, 0.4286, 0.1239], ["O", 0.9762, 0.1795, 0.4297], ["Si", 0.9257, 0.0956, 0.5278], ["O", 0.4127, 0.0049, 0.8466], ["Si", 0.6058, 0.4813, 0.1045], ["O", 0.6301, 0.7074, 0.5276], ["O", 0.4438, 0.7018, 0.998], ["O", 0.9808, 0.6335, 0.8158], ["O", 0.6251, 0.3421, 0.83], ["Zr", 0.585, 0.4949, 0.7457], ["O", 0.6352, 0.0522, 0.6813], ["O", 0.3007, 0.5276, 0.9157], ["O", 0.1162, 0.4723, 0.2779], ["O", 0.8982, 0.5198, 0.257], ["O", 0.0625, 0.8367, 0.3351], ["O", 0.1372, 0.6318, 0.6482], ["Si", 0.0474, 0.1866, 0.3111], ["Zr", 0.9586, 0.6676, 0.9898], ["Si", 0.712, 0.5926, 0.5295], ["Si", 0.8442, 0.4489, 0.3685], ["O", 0.6783, 0.9694, 0.465], ["O", 0.1641, 0.4183, 0.7036], ["Zr", 0.3165, 0.8857, 0.5772], ["O", 0.2185, 0.0347, 0.729], ["O", 0.1049, 0.8881, 0.1288], ["Si", 0.3987, 0.571, 0.003], ["Zr", 0.3063, 0.3435, 0.6088], ["O", 0.0912, 0.2, 0.818], ["O", 0.5347, 0.4365, 0.2161], ["O", 0.7445, 0.5529, 0.3968], ["O", 0.0383, 0.6397, 0.4408], ["O", 0.4998, 0.9435, 0.0576], ["O", 0.1367, 0.8518, 0.5764], ["Zr", 0.0763, 0.6603, 0.2653], ["O", 0.9319, 0.4308, 0.4738], ["Zr", 0.7888, 0.3821, 0.9081], ["O", 0.8337, 0.7776, 0.3805], ["Zr", 0.785, 0.2389, 0.1806], ["Zr", 0.7849, 0.6776, 0.2497], ["O", 0.5703, 0.1605, 0.4989], ["O", 0.37, 0.0339, 0.5107], ["O", 0.9026, 0.4906, 0.0062], ["O", 0.7971, 0.1414, 0.556], ["Zr", 0.48, 0.2434, 0.8199], ["Zr", 0.2052, 0.3878, 0.8722], ["O", 0.0686, 0.8047, 0.9242], ["O", 0.8439, 0.2267, 0.0101], ["O", 0.192, 0.2166, 0.6064], ["O", 0.8292, 0.621, 0.5975], ["Zr", 0.099, 0.7637, 0.74], ["O", 0.6267, 0.939, 0.88], ["O", 0.813, 0.7347, 0.9325], ["O", 0.549, 0.1439, 0.9437], ["O", 0.5204, 0.4929, 0.9896], ["O", 0.9072, 0.9643, 0.224], ["O", 0.3277, 0.2758, 0.8827], ["O", 0.2378, 0.694, 0.2723], ["O", 0.6495, 0.6125, 0.1364], ["O", 0.097, 0.0623, 0.2747], ["Si", 0.4115, 0.4906, 0.2496], ["O", 0.6877, 0.825, 0.2116], ["O", 0.7081, 0.8413, 0.6994], ["Si", 0.1282, 0.1398, 0.6988], ["Zr", 0.5388, 0.7891, 0.1138], ["Si", 0.5893, 0.771, 0.6472], ["O", 0.8241, 0.0239, 0.8041], ["O", 0.2073, 0.4369, 0.4788], ["O", 0.3578, 0.5457, 0.1338], ["O", 0.5846, 0.6697, 0.7436], ["O", 0.723, 0.0998, 0.2401], ["O", 0.4777, 0.847, 0.6371], ["Si", 0.3601, 0.7141, 0.3333], ["Zr", 0.9262, 0.1452, 0.8751], ["Si", 0.2833, 0.9589, 0.8292], ["O", 0.8778, 0.2964, 0.8008], ["O", 0.7769, 0.3393, 0.3204], ["O", 0.3424, 0.7766, 0.454], ["O", 0.9688, 0.2562, 0.2143], ["O", 0.1122, 0.3549, 0.0088], ["O", 0.4212, 0.1918, 0.6664], ["O", 0.0071, 0.0916, 0.6426], ["O", 0.2238, 0.963, 0.9527], ["O", 0.0068, 0.0243, 0.9715], ["O", 0.6415, 0.4875, 0.5879], ["Si", 0.4345, 0.1553, 0.5287], ["Si", 0.0965, 0.9245, 0.9951], ["Si", 0.7045, 0.9678, 0.7689], ["Zr", 0.82, 0.6899, 0.7671], ["O", 0.0836, 0.5892, 0.0979], ["O", 0.7, 0.3817, 0.0802], ["O", 0.42, 0.587, 0.3496], ["O", 0.3292, 0.389, 0.2883], ["O", 0.1608, 0.2602, 0.3348], ["O", 0.9143, 0.9689, 0.4702], ["Si", 0.2047, 0.3889, 0.3447], ["Si", 0.521, 0.0089, 0.9386], ["O", 0.3778, 0.2684, 0.472], ["O", 0.4308, 0.4117, 0.719], ["Si", 0.6716, 0.0796, 0.5473], ["O", 0.7506, 0.5281, 0.8148], ["Zr", 0.7657, 0.9443, 0.318], ["Zr", 0.066, 0.5069, 0.5624], ["O", 0.4437, 0.7851, 0.2478], ["O", 0.9425, 0.803, 0.6749], ["O", 0.2711, 0.8352, 0.7632], ["O", 0.923, 0.7208, 0.1633]]}, "structure_after_r2scan": {"lattice_angstrom": [[11.646, -0.09, -0.546], [-0.09, 11.638, -0.082], [-0.546, -0.082, 11.655]], "sites_fractional": [["Zr", 0.9827, 0.8106, 0.4938], ["Si", 0.0391, 0.9419, 0.242], ["Zr", 0.0212, 0.4294, 0.1335], ["O", 0.9843, 0.1849, 0.4321], ["Si", 0.9209, 0.1018, 0.5169], ["O", 0.4045, 0.0106, 0.8401], ["Si", 0.5924, 0.469, 0.1035], ["O", 0.6266, 0.7149, 0.5147], ["O", 0.4261, 0.6759, 0.9968], ["O", 0.9904, 0.6325, 0.8199], ["O", 0.6322, 0.3488, 0.826], ["Zr", 0.6006, 0.4866, 0.7129], ["O", 0.6535, 0.0452, 0.6566], ["O", 0.2628, 0.5111, 0.9205], ["O", 0.124, 0.4771, 0.292], ["O", 0.8944, 0.5152, 0.2524], ["O", 0.0649, 0.8425, 0.3385], ["O", 0.143, 0.6302, 0.66], ["Si", 0.0502, 0.1924, 0.3168], ["Zr", 0.97, 0.6722, 0.991], ["Si", 0.7053, 0.5984, 0.5078], ["Si", 0.8375, 0.4527, 0.3607], ["O", 0.6685, 0.9771, 0.4347], ["O", 0.133, 0.4073, 0.6965], ["Zr", 0.3247, 0.8776, 0.5837], ["O", 0.1781, 0.0102, 0.7627], ["O", 0.1093, 0.8895, 0.1383], ["Si", 0.3735, 0.5477, 0.0048], ["Zr", 0.2944, 0.3365, 0.6408], ["O", 0.0878, 0.2002, 0.8242], ["O", 0.5341, 0.4337, 0.22], ["O", 0.7405, 0.5597, 0.3777], ["O", 0.0394, 0.6474, 0.4412], ["O", 0.5114, 0.9321, 0.0333], ["O", 0.1443, 0.8468, 0.5782], ["Zr", 0.0826, 0.6664, 0.2731], ["O", 0.9258, 0.437, 0.4725], ["Zr", 0.7942, 0.3855, 0.9107], ["O", 0.8344, 0.7771, 0.3692], ["Zr", 0.7798, 0.2394, 0.1767], ["Zr", 0.7871, 0.6754, 0.2333], ["O", 0.5572, 0.1622, 0.4985], ["O", 0.3703, 0.0348, 0.5478], ["O", 0.902, 0.4965, 0.0118], ["O", 0.7929, 0.1498, 0.529], ["Zr", 0.4782, 0.277, 0.8478], ["Zr", 0.1599, 0.3727, 0.8677], ["O", 0.0728, 0.8121, 0.9277], ["O", 0.8396, 0.2285, 0.0136], ["O", 0.2004, 0.191, 0.6328], ["O", 0.8233, 0.6233, 0.5865], ["Zr", 0.1057, 0.7638, 0.7452], ["O", 0.6279, 0.9662, 0.8618], ["O", 0.8217, 0.7291, 0.9228], ["O", 0.5391, 0.1533, 0.9547], ["O", 0.4877, 0.4582, 0.9932], ["O", 0.9043, 0.9588, 0.2128], ["O", 0.3042, 0.2969, 0.8365], ["O", 0.2442, 0.6971, 0.274], ["O", 0.6379, 0.6031, 0.1228], ["O", 0.0934, 0.0676, 0.2794], ["Si", 0.4174, 0.493, 0.2567], ["O", 0.686, 0.8178, 0.1939], ["O", 0.7171, 0.8408, 0.7019], ["Si", 0.1184, 0.1269, 0.712], ["Zr", 0.5271, 0.7808, 0.1034], ["Si", 0.5991, 0.7675, 0.641], ["O", 0.8335, 0.0272, 0.8119], ["O", 0.2127, 0.4378, 0.4978], ["O", 0.3451, 0.5277, 0.1372], ["O", 0.611, 0.6594, 0.7278], ["O", 0.7228, 0.0974, 0.2272], ["O", 0.4847, 0.8354, 0.6502], ["Si", 0.3734, 0.7275, 0.3266], ["Zr", 0.9316, 0.1492, 0.8954], ["Si", 0.2813, 0.9498, 0.8439], ["O", 0.8922, 0.3018, 0.8178], ["O", 0.7689, 0.3391, 0.3151], ["O", 0.3605, 0.7917, 0.4472], ["O", 0.9659, 0.2621, 0.2204], ["O", 0.093, 0.3426, 0.0177], ["O", 0.4525, 0.1986, 0.696], ["O", 0.9958, 0.0924, 0.6404], ["O", 0.2458, 0.9491, 0.9745], ["O", 0.0341, 0.0362, 0.983], ["O", 0.6348, 0.4886, 0.5519], ["Si", 0.4363, 0.1593, 0.5573], ["Si", 0.1135, 0.9271, 0.0056], ["Si", 0.7123, 0.9727, 0.761], ["Zr", 0.8287, 0.6831, 0.7577], ["O", 0.088, 0.5883, 0.1088], ["O", 0.6899, 0.378, 0.0755], ["O", 0.4437, 0.6056, 0.3392], ["O", 0.3422, 0.4026, 0.3207], ["O", 0.1673, 0.2663, 0.3415], ["O", 0.9087, 0.9739, 0.4574], ["Si", 0.2161, 0.3945, 0.363], ["Si", 0.5233, 0.0167, 0.9272], ["O", 0.3628, 0.2665, 0.5066], ["O", 0.4378, 0.4288, 0.7197], ["Si", 0.6683, 0.0821, 0.5251], ["O", 0.7672, 0.5182, 0.7959], ["Zr", 0.7658, 0.9437, 0.3042], ["Zr", 0.0683, 0.5096, 0.5597], ["O", 0.4406, 0.8004, 0.2354], ["O", 0.9495, 0.8, 0.6671], ["O", 0.28, 0.8276, 0.7745], ["O", 0.928, 0.7182, 0.162]]}, "run_times": ["r²SCAN and HSE06 on the channel in our DFT code, 2 runs (3 to 12 atoms): 24 to 45 s each on 16 vCPUs (AMD EPYC, Intel Xeon).", "melt, quench and vibrations of the glass with PET-MAD, 6 runs (108 atoms): 3,154 to 3,234 s each on 4 vCPUs (AMD EPYC).", "r²SCAN relaxation of the glass in our DFT code, 6 runs (108 atoms): 109 to 678 s each on 16 vCPUs (AMD EPYC, Intel Xeon).", "levels of the glass in our DFT code, once with HSE06 and twice with dielectric-dependent PBE0, 6 runs (108 atoms): 219 to 726 s each on 16 vCPUs (AMD EPYC, Intel Xeon).", "melt and quench of the film with PET-MAD, 16 runs (138 atoms): 2,340 to 4,537 s each on 4 vCPUs (AMD EPYC).", "relaxation of the sheet on the film with PET-MAD and D3, 16 runs (174 atoms): 453 to 1,020 s each on 4 vCPUs (AMD EPYC).", "r²SCAN+rVV10 relaxation of the stack in our DFT code, 15 runs (174 atoms): 90 to 253 s each on 16 vCPUs (AMD EPYC, Intel Xeon).", "r²SCAN+rVV10 relaxation of the stack in our DFT code, with no result as it stopped with an error, 2 runs: 234 to 244 s each on 16 vCPUs (AMD EPYC)."]}